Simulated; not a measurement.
{"material": "amorphous SiO₂/largely crystalline HfO₂ with an oxide layer of 75% Ga and 25% Be", "family": "dipole layers between amorphous silica and largely crystalline hafnia", "design": {"dopant": "Be", "codopant": "Ga", "share": 75}, "added_cations_1e14_per_cm2": {"Be": 1.81, "Ga": 5.44}, "method": "Learned potentials made this structure. NEP89 quenched the two films, and PET-MAD relaxed them, and then, with every mass set to 25 u, melted the middle of the stack at 5000 K, held it at 3200 K for 4.5 ps, cooled it to 1400 K in 9 ps and then to 100 K, and relaxed it. r²SCAN at 500 eV (PAW, Γ point, dipole correction) then relaxed it for up to 12 steps, towards 0.12 eV/Å. Atoms tagged 0 stayed where the potentials put them, and those tagged 2 moved as one body. The undoped stacks' and crystalline oxides' values were calculated beforehand in the DFT code, with the same PAW files. A threshold shift is the vacuum step of a blank, which is the same stack with a layer of HfO₂, less this stack's.", "check_against_measurements": "This method missed its check: for six elements, differences between mean shifts were 0.32 V off, where 0.25 was allowed and predicting no change gives 0.44. That supports a large change's direction, and not its size. The other quantities are unchecked. No measured shift was compared for Be. No measured shift was compared for Ga.", "limits": "There is no silicon channel, gate metal or fixed charge, and the layer was put at the interface by hand. The potentials have no explicit long-range electrostatics. PET-MAD's energies favour large dipoles more than r²SCAN's do, so it probably exaggerates differences between layers. The slab's free faces can set its gap. The melt's height is fixed by an assumed volume for each oxide, which the added thickness mostly repeats.", "note": "This is one small glass. Its step scatters from glass to glass by 0.6 to 1.2 V, depending on the layer, so only the mean of many is a prediction. A state's shares are as the DFT code divides it among the atoms, and another division would give other shares.", "zero_of_the_shifts": "The blank only adds HfO₂ to HfO₂, which should shift nothing, yet its vacuum step lies 0.26 ± 0.05 V from that of the stack with no layer, for an unknown cause. So the zero of these shifts is unsure by about that much, and those from the blank were mostly more negative than the measured ones.", "threshold_shift_of_all_cells_V": {"mean": 0.163, "standard_error": 0.08, "cells": 128, "mean_from_the_stack_with_no_layer": 0.428}, "r2SCAN": {"vacuum_step_hafnia_less_silica_eV": -1.942, "slab_gap_eV": 3.963, "highest_filled_state_shares": {"Si": 0.03, "O": 0.94, "Hf": 0.0, "Be": 0.02, "Ga": 0.01}, "lowest_empty_state_shares": {"Si": 0.0, "O": 0.39, "Hf": 0.61, "Be": 0.0, "Ga": 0.0}, "threshold_shift_V": -0.46, "largest_force_left_eV_per_angstrom": 0.116, "dopants": {"Be": {"effective_coordination_number": 3.32, "oxygen_bond_angstrom": 1.568, "share_of_its_oxygens_on_Si": 0.33, "share_of_its_oxygens_on_Hf": 0.67}, "Ga": {"effective_coordination_number": 4.06, "oxygen_bond_angstrom": 1.885, "share_of_its_oxygens_on_Si": 0.41, "share_of_its_oxygens_on_Hf": 0.59}}, "Si_O_Si_bridges": 39, "oxygens_on_one_Si": 18, "O_O_bonds": 0}, "structure_from_the_learned_potentials": {"cell_angstrom": [10.5, 10.5, 28.0], "elements": "Si O O O O O Si Si Si O O Si O O O O Si O Si O O Si Si O O O Si O O Si O O Si Si O Si O Si O O Si Si Si O O O O O Si O O O O O O O O O Si O O O Si O Si O Si O O O Si O Hf Hf Hf O O O O O O O O O O O O Hf Hf Hf O O Hf Hf Hf O Hf Hf O Hf Hf O O O O O Hf O O O Hf Hf O Hf O O O Hf O Hf O O O O O O O O Hf O O O O O O Hf Hf Hf O Hf O O O O O Be Ga Ga O O Ga O Ga O O O O Be O Ga O Ga O", "tags": "1110001011101001010110000001010001111000110010010101001010110110100101012222112221122111111211222121212111221111211122122111122222122121222111221111111111111111111", "positions_angstrom": [[6.571, 5.059, 11.552], [9.384, 5.217, 9.682], [4.227, 10.024, 9.834], [1.648, 9.165, 5.532], [3.771, 7.743, 5.154], [7.476, 1.032, 5.795], [1.166, 7.662, 11.89], [8.667, 5.42, 8.208], [2.886, 10.402, 14.02], [6.19, 0.177, 15.238], [4.476, 2.777, 11.309], [5.131, 8.196, 5.941], [10.275, 8.2, 12.412], [7.151, 5.95, 8.088], [3.136, 3.356, 7.097], [6.442, 6.476, 10.87], [9.757, 3.975, 6.185], [6.54, 3.932, 10.425], [4.71, 3.02, 7.069], [10.243, 2.056, 12.451], [1.564, 4.446, 9.22], [0.182, 9.459, 6.148], [2.316, 7.725, 5.85], [6.136, 0.165, 7.817], [9.752, 8.157, 5.81], [8.655, 4.036, 7.374], [6.038, 0.501, 6.257], [8.481, 0.275, 12.374], [9.465, 2.635, 5.38], [0.512, 5.306, 10.174], [4.958, 1.707, 6.131], [1.26, 6.576, 5.431], [10.224, 6.617, 5.995], [3.74, 8.781, 10.809], [2.813, 0.753, 15.399], [5.577, 2.631, 10.137], [2.28, 5.227, 15.811], [5.891, 5.716, 7.099], [1.317, 1.88, 8.398], [0.708, 3.971, 6.902], [5.802, 10.309, 9.383], [2.317, 3.585, 15.473], [0.189, 0.71, 8.557], [9.818, 6.382, 7.567], [7.562, 8.18, 12.372], [0.458, 9.828, 7.724], [9.933, 0.17, 5.432], [6.234, 1.147, 10.225], [9.016, 1.282, 6.148], [0.374, 4.611, 11.624], [6.062, 6.858, 5.925], [10.281, 0.43, 10.131], [9.345, 1.273, 7.769], [4.539, 5.926, 7.99], [3.661, 7.489, 9.828], [2.402, 7.455, 7.46], [7.949, 4.698, 12.603], [9.585, 5.311, 5.257], [9.393, 1.138, 11.326], [4.975, 8.471, 11.822], [4.741, 8.423, 7.512], [2.297, 8.834, 11.523], [6.869, 4.312, 13.93], [5.104, 2.772, 8.613], [6.468, 8.087, 11.269], [5.697, 9.625, 5.434], [1.774, 3.389, 7.968], [1.005, 6.811, 10.468], [5.662, 4.224, 6.499], [5.619, 4.763, 12.888], [3.788, 7.325, 8.267], [6.659, 9.018, 9.918], [4.552, 4.496, 22.406], [8.052, 9.749, 22.425], [6.302, 1.832, 21.31], [8.052, 0.717, 21.032], [9.639, 9.973, 18.949], [3.713, 3.33, 14.694], [6.304, 8.455, 22.794], [4.553, 3.244, 20.822], [8.056, 8.498, 20.839], [0.971, 0.026, 17.363], [4.286, 9.581, 16.938], [6.3, 5.644, 22.839], [6.299, 0.398, 22.846], [3.98, 0.719, 13.104], [6.306, 2.196, 19.321], [9.921, 6.322, 17.264], [4.533, 8.468, 18.644], [4.715, 2.478, 13.246], [6.392, 7.311, 19.058], [4.552, 0.716, 21.024], [8.036, 0.337, 14.329], [1.291, 3.359, 18.711], [4.551, 9.751, 22.421], [1.052, 0.718, 21.025], [1.052, 4.498, 22.412], [7.83, 3.362, 18.619], [4.554, 8.496, 20.838], [6.487, 6.174, 17.031], [8.05, 4.496, 22.41], [0.536, 5.006, 18.175], [2.802, 0.401, 22.842], [6.884, 5.078, 15.299], [6.258, 9.868, 18.59], [1.234, 7.474, 17.236], [2.804, 7.086, 21.319], [9.798, 3.204, 22.785], [9.854, 2.361, 18.805], [1.854, 6.697, 13.038], [4.58, 3.186, 18.724], [1.051, 8.843, 18.742], [9.805, 8.457, 22.795], [8.004, 8.743, 18.716], [5.982, 4.437, 18.073], [8.328, 5.077, 17.745], [8.052, 5.972, 21.026], [9.801, 1.835, 21.314], [4.473, 6.802, 17.315], [9.803, 7.088, 21.32], [2.804, 5.645, 22.84], [2.869, 9.776, 18.927], [8.209, 7.49, 17.044], [9.797, 7.43, 19.144], [2.817, 1.979, 19.183], [2.803, 3.205, 22.777], [1.047, 3.244, 20.828], [9.803, 0.4, 22.846], [2.802, 1.834, 21.308], [8.051, 3.245, 20.825], [3.052, 4.549, 18.56], [9.802, 5.645, 22.84], [1.054, 5.969, 21.026], [1.38, 0.078, 13.462], [1.052, 8.495, 20.838], [9.586, 0.766, 17.355], [1.052, 9.751, 22.421], [6.303, 7.087, 21.318], [6.301, 3.203, 22.779], [2.969, 0.655, 17.353], [7.764, 1.926, 17.219], [9.64, 1.174, 15.227], [4.553, 5.97, 21.021], [2.802, 8.457, 22.792], [2.006, 2.738, 16.858], [7.826, 8.5, 15.828], [2.691, 6.165, 17.644], [6.3, 0.642, 17.169], [4.755, 1.742, 17.316], [10.09, 6.095, 15.303], [9.391, 3.667, 11.755], [8.586, 8.981, 14.504], [0.573, 1.587, 14.041], [3.544, 8.949, 14.298], [6.328, 7.894, 15.702], [8.643, 2.418, 10.674], [1.094, 3.29, 14.47], [8.91, 8.426, 13.0], [8.145, 9.924, 16.816], [1.152, 6.06, 14.505], [6.706, 2.678, 13.904], [5.032, 9.086, 15.297], [2.779, 7.307, 19.23]]}, "structure_after_r2SCAN": {"cell_angstrom": [10.5, 10.5, 28.0], "elements": "Si O O O O O Si Si Si O O Si O O O O Si O Si O O Si Si O O O Si O O Si O O Si Si O Si O Si O O Si Si Si O O O O O Si O O O O O O O O O Si O O O Si O Si O Si O O O Si O Hf Hf Hf O O O O O O O O O O O O Hf Hf Hf O O Hf Hf Hf O Hf Hf O Hf Hf O O O O O Hf O O O Hf Hf O Hf O O O Hf O Hf O O O O O O O O Hf O O O O O O Hf Hf Hf O Hf O O O O O Be Ga Ga O O Ga O Ga O O O O Be O Ga O Ga O", "tags": "1110001011101001010110000001010001111000110010010101001010110110100101012222112221122111111211222121212111221111211122122111122222122121222111221111111111111111111", "positions_angstrom": [[6.678, 5.122, 11.404], [9.451, 5.222, 9.677], [4.369, 10.063, 9.842], [1.648, 9.165, 5.532], [3.771, 7.743, 5.154], [7.476, 1.032, 5.795], [1.361, 7.699, 11.767], [8.667, 5.42, 8.208], [3.148, 10.47, 13.759], [6.437, 0.357, 14.931], [4.681, 2.832, 11.334], [5.131, 8.196, 5.941], [10.507, 8.264, 12.332], [7.151, 5.95, 8.088], [3.136, 3.356, 7.097], [6.528, 6.531, 10.727], [9.757, 3.975, 6.185], [6.662, 3.987, 10.281], [4.71, 3.02, 7.069], [10.283, 2.198, 12.31], [1.622, 4.472, 9.195], [0.182, 9.459, 6.148], [2.316, 7.725, 5.85], [6.136, 0.165, 7.817], [9.752, 8.157, 5.81], [8.655, 4.036, 7.374], [6.038, 0.501, 6.257], [8.508, 0.399, 12.205], [9.465, 2.635, 5.38], [0.624, 5.405, 10.112], [4.958, 1.707, 6.131], [1.26, 6.576, 5.431], [10.224, 6.617, 5.995], [3.921, 8.808, 10.796], [3.171, 0.892, 15.094], [5.693, 2.672, 10.091], [2.627, 5.3, 15.518], [5.891, 5.716, 7.099], [1.317, 1.88, 8.398], [0.708, 3.971, 6.902], [5.922, 10.356, 9.386], [2.722, 3.684, 15.238], [0.189, 0.71, 8.557], [9.818, 6.382, 7.567], [7.812, 8.13, 12.219], [0.458, 9.828, 7.724], [9.933, 0.17, 5.432], [6.385, 1.206, 10.191], [9.016, 1.282, 6.148], [0.486, 4.742, 11.587], [6.062, 6.858, 5.925], [10.348, 0.406, 10.12], [9.345, 1.273, 7.769], [4.539, 5.926, 7.99], [3.775, 7.512, 9.83], [2.402, 7.455, 7.46], [8.121, 4.824, 12.36], [9.585, 5.311, 5.257], [9.459, 1.239, 11.203], [5.18, 8.496, 11.782], [4.741, 8.423, 7.512], [2.473, 8.894, 11.477], [7.153, 4.392, 13.725], [5.104, 2.772, 8.613], [6.654, 8.116, 11.183], [5.697, 9.625, 5.434], [1.774, 3.389, 7.968], [1.096, 6.921, 10.303], [5.662, 4.224, 6.499], [5.823, 4.785, 12.781], [3.788, 7.325, 8.267], [6.827, 9.086, 9.866], [4.938, 4.622, 22.055], [8.439, 9.874, 22.073], [6.688, 1.957, 20.958], [8.438, 0.842, 20.681], [10.003, 10.1, 18.63], [4.152, 3.358, 14.582], [6.69, 8.58, 22.442], [4.94, 3.369, 20.47], [8.442, 8.624, 20.488], [1.33, 0.09, 17.034], [4.638, 9.719, 16.642], [6.686, 5.769, 22.488], [6.685, 0.523, 22.494], [4.322, 0.641, 12.824], [6.689, 2.306, 18.963], [10.292, 6.41, 16.856], [4.889, 8.582, 18.31], [5.09, 2.358, 13.196], [6.777, 7.433, 18.717], [4.938, 0.841, 20.673], [8.333, 0.583, 14.173], [1.646, 3.511, 18.381], [4.938, 9.876, 22.07], [1.438, 0.843, 20.674], [1.438, 4.623, 22.06], [8.201, 3.506, 18.27], [4.941, 8.621, 20.486], [6.861, 6.327, 16.743], [8.437, 4.621, 22.058], [0.849, 5.139, 17.899], [3.188, 0.526, 22.491], [7.216, 5.194, 15.062], [6.617, 9.984, 18.289], [1.578, 7.572, 16.87], [3.19, 7.212, 20.967], [10.185, 3.33, 22.433], [10.219, 2.481, 18.482], [2.089, 6.645, 12.776], [4.96, 3.322, 18.385], [1.406, 8.926, 18.39], [10.191, 8.582, 22.444], [8.392, 8.866, 18.38], [6.362, 4.57, 17.771], [8.68, 5.247, 17.448], [8.439, 6.097, 20.675], [10.188, 1.96, 20.962], [4.837, 6.922, 16.989], [10.19, 7.213, 20.968], [3.19, 5.77, 22.488], [3.223, 9.882, 18.622], [8.623, 7.652, 16.682], [10.17, 7.556, 18.799], [3.188, 2.112, 18.837], [3.19, 3.33, 22.426], [1.434, 3.37, 20.476], [10.19, 0.525, 22.495], [3.188, 1.959, 20.956], [8.438, 3.37, 20.473], [3.409, 4.65, 18.144], [10.188, 5.77, 22.488], [1.44, 6.094, 20.674], [1.677, 0.295, 13.171], [1.439, 8.62, 20.486], [9.978, 0.912, 17.068], [1.438, 9.877, 22.069], [6.689, 7.212, 20.966], [6.687, 3.328, 22.427], [3.306, 0.76, 17.061], [8.123, 2.088, 16.853], [10.045, 1.371, 14.997], [4.94, 6.095, 20.669], [3.188, 8.582, 22.44], [2.227, 2.794, 16.524], [8.138, 8.68, 15.539], [3.053, 6.289, 17.237], [6.649, 0.791, 16.905], [5.094, 1.872, 16.998], [10.373, 5.873, 14.972], [9.473, 3.808, 11.449], [8.863, 9.198, 14.251], [0.876, 1.796, 13.738], [3.732, 9.005, 14.13], [6.658, 8.073, 15.442], [8.798, 2.49, 10.422], [1.562, 3.522, 14.079], [9.125, 8.513, 12.84], [8.462, 10.121, 16.51], [1.335, 5.64, 14.006], [7.119, 2.748, 13.725], [5.315, 9.198, 14.986], [3.136, 7.404, 18.869]]}, "run_times": ["melt and quench of 2 cells with the learned potential PET-MAD, 64 runs (163 atoms): 2,956 to 6,486 s each on 4 vCPUs (AMD EPYC).", "r²SCAN relaxation, 128 runs (163 atoms): 114 to 1,093 s each on 16 vCPUs (AMD EPYC, Intel Xeon).", "HSE06 single point, 4 runs (163 atoms): 380 to 1,127 s each on 16 vCPUs (AMD EPYC, Intel Xeon)."]}